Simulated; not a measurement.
{"formula": "LiNiPtO4", "space_group": "Imma", "property": "band gap", "method": {"name": "HSE06, without phonons or spin–orbit coupling", "program": "dft", "known_error": "In our tests on 44 magnetic insulators of 3d metals, HSE06 missed the measured gap, mostly an edge of absorption, by 0.7 eV on average, and was usually too wide."}, "notes": ["Whether the gap is direct is judged in the zone of the magnetic cell, which is twice as large as the crystal's primitive cell and folds its bands.", "HSE06 can hold up moments and open a false gap in a compound that is really a metal, as many with one d electron or a mixed valence are.", "HSE06 with spin–orbit coupling isn't set up here for magnets.", "Spin–orbit coupling, which is left out, may change this gap.", "The remaining notes are on the crystal's structure and ground state.", "r²SCAN+U can choose the wrong magnetic order, or give one to a crystal that really has none."], "caution": "The crystal's structure or ground state is in some doubt; see the notes after the results.", "structure": {"cell": {"a": 5.666, "b": 6.096, "c": 8.559}, "sites": [["Li", "4e", 0, 0.25, 0.6373], ["Ni", "4c", 0.25, 0.25, 0.25], ["Pt", "4a", 0, 0, 0], ["O", "8h", 0, 0.0385, 0.2319], ["O", "8i", 0.2328, 0.25, 0.0044]], "relaxed_in": "r²SCAN+U (U = 2.4 eV on Ni)", "starting_structure": "a calculated one from the Alexandria database"}, "values": {"band_gap_eV": 1.61, "gap_type": "indirect", "least_direct_gap_eV": 2.05, "band_gap_with_spin_orbit_eV": null, "sizes_of_the_largest_moments_within_atomic_spheres_μB": {"Ni": 0.94}}, "ground_state": {"method": "r²SCAN+U", "program": "dft", "energy_above_hull_meV_per_atom": 0, "band_gap_eV": 0.21, "band_gap_with_spin_orbit_eV": 0.18, "magnetic_order": "antiferromagnetic", "kind_of_order_is_decided_in_this_method": false}, "notes_on_the_results": {"notes": ["The remaining notes are on the crystal's structure and ground state.", "The magnetic order is undecided, since the lowest states are too close to rank with confidence.", "The gap depends on the order: in r²SCAN+U and on the same k-points, another state, with a net moment of 1.0 μB per formula unit, has a gap that is 0.06 eV narrower."]}, "run_times": {"this_property": ["HSE06 single point with band energies, 3 runs (28 atoms, 24 k-points, spin-polarised): from 46 s (bands at 8 k-points) to 61 s (bands at 17 k-points) on 16 vCPUs (AMD EPYC), summing to 2.7 min."]}}